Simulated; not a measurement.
{"formula": "HfZrMoPd", "space_group": "P4mm", "property": "plasma frequency and Fermi velocity", "method": {"name": "r²SCAN", "program": "The DFT code and BoltzTraP2 26.3.1", "known_error": "In our tests on 28 metals, its plasma frequencies missed the measured ones by 13% in the median and were mostly too high, most of all in the magnets Fe and FeSn, at 1.7 and 2.6 times the measured."}, "notes": ["BoltzTraP2 interpolated the bands from 256 irreducible k-points. The sums over the Fermi surface are at 300 K, without spin–orbit coupling. The plasma frequency is Drude's, unscreened. All electrons are taken to have one mean free path λ, which isn't calculated. Correlations that make electrons heavier are left out."], "structure": {"cell": {"a": 3.337, "c": 6.57}, "sites": [["Hf", "1a", 0, 0, 0], ["Zr", "1a", 0, 0, 0.4816], ["Mo", "1b", 0.5, 0.5, 0.2397], ["Pd", "1b", 0.5, 0.5, 0.7453]], "relaxed_in": "r²SCAN", "starting_structure": "a calculated one from the Alexandria database"}, "values": {"plasma_frequency_eV": 4.43, "rms_fermi_velocity_1e5_m_per_s": 4.66, "resistivity_times_mean_free_path_1e-16_ohm_m2": 12.9, "lowest_plasma_frequency_eV": 3.99, "highest_plasma_frequency_eV": 4.64, "resistivity_times_mean_free_path_along_best_axis_1e-16_ohm_m2": 11.4, "resistivity_times_mean_free_path_along_worst_axis_1e-16_ohm_m2": 17.3}, "ground_state": {"method": "r²SCAN", "program": "dft", "energy_above_hull_meV_per_atom": 1, "magnetic_order": "none"}, "notes_on_the_results": {"notes": ["The plasma frequency is 4.64 eV in the ab plane and 3.99 along c, with a root mean square of 4.43. On their own k-mesh, these sums have 0.63 states per eV and atom at the Fermi level.", "The resistivity times λ is 11.4 × 10⁻¹⁶ Ω m² in the ab plane and 17.3 along c, with a harmonic mean of 12.9."]}, "run_times": {"this_property": ["r²SCAN single point with band energies, 3 runs (4 atoms, 576 k-points): from 13 s (bands at 105 k-points) to 23 s (bands at 320 k-points) on 4 vCPUs (AMD EPYC), summing to 56 s.", "BoltzTraP2, band interpolation and Boltzmann transport, 2 runs (4 atoms, 5 bands): 8 s (105 irreducible k-points) and 8 s (256 irreducible k-points) on 4 vCPUs (AMD EPYC).", "Together these used 4.8 vCPU-minutes."]}}